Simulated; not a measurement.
{"formula": "CaLa5", "space_group": "P-62m", "property": "Bader charges", "method": {"name": "r²SCAN, with Bader's analysis of the density", "program": "our DFT code", "known_error": "In our tests on over 100 crystals, our DFT code's and VASP's mean charges of an element differed by 0.01 e in the median, and by about 0.3 e at most, in perchlorates, where our DFT code's match a calculation with all the electrons."}, "notes": ["Sites are numbered by element in the order of the structure's list, and are given only where an element's atoms differ by 0.05 e or more.", "A range is over the atoms of one site, which the magnetic order or its distortion makes unlike.", "A Bader charge is not an oxidation state: in a salt it's usually smaller, and in an alloy it also counts how the atoms share the space.", "Our own script averages the atoms' charges, and gives any maximum of the density on a bond between two like atoms of a non-metal or metalloid to those atoms.", "Electrons between the atoms, as in an electride, count as an atom's unless the density has a maximum there."], "caution": "The crystal's structure or ground state is in some doubt; see the notes after the results.", "values": {"mean_charges_e": {"Ca": 1.08, "La": -0.22}, "charges_of_unlike_sites_e": {"La1": -0.25, "La2": {"from": -0.22, "to": -0.14}}, "mean_basin_volumes_Å3": {"Ca": 19.0, "La": 42.6}}, "structure": {"cell": {"a": 6.661, "c": 6.044}, "sites": [["Ca", "1a", 0, 0, 0], ["La", "2c", "1/3", "2/3", 0], ["La", "3g", 0.3452, 0, 0.5]], "relaxed_in": "r²SCAN", "starting_structure": "a calculated one from the Alexandria database"}, "ground_state": {"method": "r²SCAN", "program": "our DFT code", "energy_above_hull_meV_per_atom": null, "magnetic_order": "antiferromagnetic"}, "notes_on_the_results": {"notes": ["The remaining notes are on the crystal's structure and ground state.", "Only some starts reach its moments, and DFT often gives such a metal moments that the real one lacks, so this one's may not be real.", "In its magnetic order, a distortion strains the crystal by up to 0.3% and shifts atoms by up to 0.07 Å, which is averaged out in the structure that is given."]}, "run_times": {"this_property": ["Our DFT code, r²SCAN single point with Bader charges (12 atoms, 256 k-points, spin-polarised): 4.8 min on 16 vCPUs (Intel Xeon)."]}}